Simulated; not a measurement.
{"step": "Ir(EtCp)(chd)* + O* → Ir(EtCp)* + cyclo[CH(O)CHCH2CH2CHCH]*", "covered_by": "O*, 14 in the cell, or 7.7 a nm²", "abbreviations": {"EtCp": "ethylcyclopentadienyl, C7H9", "chd": "1,3-cyclohexadiene, C6H8"}, "face": "Ir(211)", "about": "Part of a network of reactions for the thermal atomic layer deposition of Ir on itself. The slab was cut from the crystal at rev-vdW-DF2's lattice (a = 3.859 Å), and is 8.5 Å thick, with its lowest 50% of atoms held. It has (111) terraces three atoms wide, between (100) steps. In rev-vdW-DF2's tests of this slab with Cl, CO and an adatom, a finer k-mesh than the energies' moved an energy of adsorption by up to 0.008 eV (0.4%), a wider cell (where the site was the same) by 0.009 eV (0.5%), and more held layers by 0.02 eV (1.2%), where the percentages are of those energies' mean size.", "method": "Plane-wave PAW DFT in our DFT code. rev-vdW-DF2 made the structures and vibrations, from starts that learned potentials proposed, and r²SCAN+rVV10, optB88-vdW and RPBE are single points on those structures. optB88-vdW is close kin to rev-vdW-DF2, so their agreement shows little. RPBE has no dispersion, so it binds large fragments too weakly, to the slab and to each other. A star marks what is adsorbed. Energies are electronic, with no zero-point energy unless they say so. PET-MAD ran with D3 dispersion. The slab is Ir120, with its lowest 60 atoms held, in a cell of 1.82 nm² by 27.5 Å, with a dipole correction. Its k-mesh is 2×2 shifted for structures and 2×2 shifted for energies, which are extrapolated from a Gaussian smearing of 0.2 eV. Each energy had a search for lower electronic states. rev-vdW-DF2's also tested for a magnet, and the other methods have spin only where it found one. In a bond or a structure the slab's atoms are marked (s) and the layer's (l), and z is from the slab's highest atom under the layer alone. Atoms count as bonded within 1.22 times the sum of their covalent radii plus 0.1 Å, and hollows of different stacking aren't told apart. Wavenumbers are with the slab held still, so by the reduced mass the stretch of a bond to one of its atoms is too low, by up to about half where that atom is much the lighter. The layer is held still too, so the stretch of a heavy atom's bond to one of its light atoms can be several times too low. The layer's copies are spectators, and whatever the equation names is added to them. Every structure has that same count, which stay whole on the slab but are arranged anew, and its energy is taken against the layer alone, as its own search arranged it, which needn't be the lowest way. What is added can squeeze the spectators into the rest of a small cell, which can cost more than on a wide face at this coverage. Only a metal atom that is added, bare or in a complex, may bond to spectators, and not if one of its ligands is their like. Any other bond to one counts as another species, and so as another step. Whether such a layer would form, or last at a process's temperature, isn't tested here. Each reactant and product is at its lowest found, in a cell of its own with the whole layer. But Ir(EtCp)(chd)* was sought by landing the free molecule, so a lower form may lie behind a barrier. A path may pass through such a form, and the values still count from the given one.", "the_layer_alone_in_rev-vdW-DF2": {"copies_by_their_bonds": {"O to 2 Ir": 10, "O to 3 Ir": 4}}, "search": "The learned potential PET-MAD began 64 scans, and refined the lowest. DFT tried 1 of its lowest paths, and a lower one may exist. Moves between sites, of the spectators too, are taken to be faster than the step.", "known_errors": ["Against 15 barriers of small molecules on Ru, Rh, Ir and NiAl, derived from measurements (three are those of functionals that match molecular beams, one of them RPBE), the mean absolute error was 0.41 eV (46% of the mean size) in rev-vdW-DF2, 0.50 (55%) in r²SCAN+rVV10, 0.35 (39%) in optB88-vdW and 0.16 (18%) in RPBE. On average rev-vdW-DF2 put the 7 from the gas 0.56 eV (77%) too low, the 5 splittings on the surface 0.29 eV (31%) too low and the 3 recombinations 0.28 eV (22%) too high. In rev-vdW-DF2, 29 differences between them of over 0.2 eV (0.87 on average) were 58% off, and 86% had the right sign. So rev-vdW-DF2 missed our pass mark (0.2 eV and 25%, with differences under 50% off and 85% right in sign). RPBE met it. Trends between faces are barely tested. No measured case had a halogen, a precursor or a large ligand, or was on Mo or a silicide.", "In all 26 whole reactions that were checked against tabulated enthalpies (of metal halides, carbonyls and RuO₄), all four methods put the way from the gaseous precursor to the film too far uphill, by a mean 1.6 to 1.9 eV a molecule (47% to 57% of the mean size). Their spread doesn't show this error, and how it's shared among the steps is unknown.", "That check is of clean faces. Among spectators only two values were checked, water's binding among O on Ru and CO's barrier to burning among O on Rh (with 0.44 of a layer, against the measured 0.5), and the mean absolute error was 0.18 eV (20% of the mean size) in rev-vdW-DF2, 0.33 (37%) in r²SCAN+rVV10, 0.18 (21%) in optB88-vdW and 0.27 (30%) in RPBE. These are too few for a pass.", "A lower arrangement may exist. A fragment that is no step's reactant has seldom had such a start.", "Of 161 random states and tops on covered faces, a search twice as long from another seed found one lower by over 0.1 eV for 29 (18%), by 1.12 eV at most, and only a higher one for 25. It found one for 1 of the 2 that had none.", "In 14 random cases with no spin in the narrower cells, VASP's r²SCAN+rVV10 gave the saddles' heights over their two ends within 0.008 eV of this program's on average (1.0% of their mean size), and 0.04 eV at worst."], "outcome": "On the lowest proposed path DFT couldn't converge this step's saddle, so the barrier is only an estimate, which may be too high or too low. The top is no stationary point: DFT relaxed it with its reacting coordinates held where PET-MAD's path was highest, and with springs on any other bond within the adsorbate that was about to part. Its distances from the slab were held too, as a first relaxation slid away from that point or was otherwise unsound. ", "in_rev-vdW-DF2": {"apart": {"Ir(EtCp)(chd)*": "Ir to 5 Ir; C to 1 Ir (×6); H to 1 Ir", "O*": "O to 3 Ir"}, "at_the_top": {"bonds_to_the_slab_Å": "none, and the nearest contact is 2.77 Å", "own_bonds_Å": {"C2–C6": 1.53, "Ir1–C9": 2.39, "C6–C9": 1.5, "Ir1–C10": 2.33, "C9–C10": 1.44, "Ir1–C12": 2.25, "C10–C12": 1.42, "Ir1–C14": 2.18, "C12–C14": 1.44, "Ir1–C16": 2.26, "C9–C16": 1.42, "C14–C16": 1.44, "Ir1–C18": 2.15, "Ir1–C20": 2.25, "C18–C20": 1.43, "C20–C22": 1.41, "C22–C24": 1.5, "C24–C27": 1.54, "Ir1–C30": 2.17, "C18–C30": 1.43, "C27–C30": 1.51, "Ir1–O32": 1.85}, "bader_charge_e": 0.85, "bader_charges_e": {"Ir1": 0.94, "C2": 0.03, "C6": 0.07, "C9": -0.04, "C10": -0.09, "C12": -0.08, "C14": -0.09, "C16": -0.08, "C18": -0.11, "C20": -0.08, "C22": -0.09, "C24": 0.04, "C27": 0.06, "C30": -0.05, "O32": -0.66}, "work_function_eV": {"the_layer_alone": 6.82, "with_it": 5.04}, "moment_of_the_cell_μB": 0.92, "wavenumbers_cm-1": "203i 22 25 30 41 46 51 69 81 95 138 145 190 210 219 254 257 276 295 317 347 373 389 430 522 540 553 569 577 608 670 715 750 795 810 827 845 859 875 876 888 897 907 943 947 968 972 984 993 1014 1029 1045 1055 1059 1064 1107 1126 1169 1199 1213 1218 1239 1279 1294 1303 1335 1341 1347 1365 1375 1382 1393 1408 1416 1430 1442 1451 1460 1465 2904 2912 2930 2933 2953 2958 3013 3022 3039 3060 3065 3070 3075 3113 3124 3145 3160", "to_the_nearest_spectators_Å": ["H13–O(l) 2.33", "H4–O(l) 2.42", "H3–O(l) 2.59"]}}, "notes": ["Some of the clean face's values are from a cell of another width.", "The clean face's top is no saddle.", "Past the top further bonds part, to give IrH(cyclo[CCH(O)CHCH2CH2CH])(EtCp)*, so the path doesn't end at the equation's products.", "The two faces' tops are bound in unlike ways, so their difference includes a change of path."], "doubts": ["Some of these results are doubtful; see the notes after them."], "notes_on_the_results": {"doubts": ["Ir(EtCp)(chd)* has a ring that lies on the surface, and holds its Ir by only one carbon, so it's well on the way to splitting.", "Ir(EtCp)(chd)* on the clean face has a ring that lies on the slab, and holds its Ir by only one carbon, so it's well on the way to splitting."]}, "run_times": ["a search for a fragment's layers with the learned potential PET-MAD (158 atoms): 4,424 s on 16 vCPUs (AMD EPYC).", "anneals by molecular dynamics, and relaxations with a learned potential, and not DFT (134 atoms): 85 s on one shared H100.", "relaxations with a learned potential, and not DFT (134 atoms): 1 s on one shared H100.", "rev-vdW-DF2 relaxation of a slab in our DFT code, 4 runs (134 atoms): 183 to 268 s each on 16 vCPUs (AMD EPYC, Intel Xeon).", "rev-vdW-DF2 single point on a slab in our DFT code, with a search for lower electronic states, 4 runs (134 to 166 atoms): 111 to 935 s each on 16 vCPUs (AMD EPYC, Intel Xeon).", "a search for a fragment's poses with the learned potential PET-MAD (151 atoms): 2,101 s on 16 vCPUs (AMD EPYC).", "a search for a step's saddles with the learned potential PET-MAD, 2 runs (152 to 166 atoms): 6,371 to 9,078 s each on 16 vCPUs (AMD EPYC, Intel Xeon).", "a search for a fragment's poses among spectators with the learned potential PET-MAD (165 atoms): 1,675 s on 16 vCPUs (AMD EPYC).", "rev-vdW-DF2 search for a saddle and its ends in our DFT code, with the learned potential PET-MAD choosing the steps (166 atoms): 40,422 s on 16 vCPUs (Intel Xeon).", "r²SCAN+rVV10 single point on a slab in our DFT code, with a search for lower electronic states, 2 runs (134 to 166 atoms): 636 to 823 s each on 16 vCPUs (AMD EPYC, Intel Xeon).", "optB88-vdW single point on a slab in our DFT code, with a search for lower electronic states, 2 runs (134 to 166 atoms): 332 to 756 s each on 16 vCPUs (Intel Xeon).", "RPBE single point on a slab in our DFT code, with a search for lower electronic states, 2 runs (134 to 166 atoms): 224 to 626 s each on 16 vCPUs (Intel Xeon).", "rev-vdW-DF2 relaxation of a held top in our DFT code, with the learned potential PET-MAD choosing the steps (166 atoms): 543 s on 16 vCPUs (AMD EPYC).", "rev-vdW-DF2 force constants of an adsorbate by finite differences in our DFT code, 6 runs (166 atoms): 3,012 to 6,093 s each on 16 vCPUs (AMD EPYC, Intel Xeon)."]}